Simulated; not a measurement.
{"formula": "Mn", "space_group": "R3c", "property": "altermagnetism and spin splitting", "method": {"name": "r²SCAN", "program": "dft", "known_error": "Its classing of a given order agreed with a second analysis for all 137 antiferromagnets in our tests, and r²SCAN overstated the largest splitting by 40% in the one metal that we set against photoemission (Yang et al., arXiv:2405.12575)."}, "notes": ["The remaining notes are on the crystal's structure and ground state.", "A non-collinear magnetic order, of which none was calculated, may be lower.", "r²SCAN can give a metal moments that are too large, or that the real one lacks, and can choose the wrong order.", "r²SCAN's large moments on Mn made several metals' volumes over 5% too large in our tests."], "structure": {"cell": {"a": 6.769, "c": 8.648}, "sites": [["Mn", "6a", 0, 0, 0], ["Mn", "18b", 0.0324, 0.2527, 0.2542]], "relaxed_in": "r²SCAN", "starting_structure": "a calculated one from the Open Quantum Materials Database"}, "values": {"is_altermagnet": true, "largest_spin_moment_within_a_sphere_μB": 3.6, "wave_type": "g", "mean_splitting_in_the_top_1_eV_of_filled_states_eV": 0.04, "mean_splitting_in_the_bottom_1_eV_of_empty_states_eV": 0.033, "largest_splitting_in_those_filled_states_eV": 0.265, "largest_spin_polarisation_of_a_current_percent": 0, "is_clearly_below_other_sorts_of_order": false, "best_other_order_less_best_altermagnet_meV_per_magnetic_atom": 2.8}, "measured": ["Measured on Mn (α-Mn, I-43m): ordered moment 1.78 μB (for Mn, second of four inequivalent moments).", "Measured on Mn (I-43m): ordered moment 1.7 μB (for Mn).", "Measured on Mn (α (A12), I-43m): ordered moment 0.5 μB (for Mn, 24g2 site)."], "ground_state": {"method": "r²SCAN", "program": "dft", "energy_above_hull_meV_per_atom": 64, "magnetic_order": "antiferromagnetic"}, "notes_on_the_results": {"notes": ["In the calculated order, spins are opposed in all of the Mn2–Mn2 pairs at 2.44 Å and in all of the Mn1–Mn2 pairs at 2.62 Å. An element's sites are numbered as they come in the structure. The real crystal's pattern can be another.", "It is an altermagnet, of g-wave type. No translation or inversion takes one spin's atoms to the other's, but a glide reflection does. So the two spins' bands are split, with a sign that changes across four surfaces through Γ. Of the orders that were searched, the best that isn't an altermagnet lies within 4 meV per Mn of it, which is too close to rank. That compares the best order of each sort on the structure and k-points of the search's rougher runs, and so leaves out what each gains by relaxing. An order that alternates from cell to cell is no altermagnet. For each of the 3 distinct ways to double the cell, the one that is most like this order was also run, with no atom moved from this order's own relaxed structure. The lowest of those, which alternates across the (101) planes, lies 77 meV per Mn higher. The energy that is given for the best other order counts the lowest of the doubled cells too.", "The splittings leave out spin–orbit coupling, and are between each band and the same band of the other spin at its k-point. A mean splitting is over a mesh of 1,009 k-points that is skewed to keep off the planes where symmetry allows no splitting. The largest splitting found in the top 1 eV of the filled states is 0.26 eV, between −0.99 and −0.73 eV from the Fermi level, at a point near k = (0.19, 0.62, 0.12). Bands are paired in order of energy, which understates a splitting where they cross. By its symmetry, a current is unpolarised in every direction. Here k is in the reciprocal axes of the conventional cell.", "Its class and wave type belong to the distorted crystal, and can be others in space group Pm-3n, with which the relaxation began.", "The remaining notes are on the crystal's structure and ground state.", "The crystal's relaxation began in space group Pm-3n with 8 atoms in the primitive cell, and didn't keep that symmetry.", "Another structure of this formula, in space group Im-3m, lies 64 meV per atom below the crystal."]}, "run_times": {"this_property": ["r²SCAN single point with band energies (8 atoms, 864 k-points, bands at 504 k-points, spin-polarised): 43 s on 16 vCPUs (AMD EPYC).", "r²SCAN single point (8 atoms, 432 k-points, spin-polarised): 33 s on 4 vCPUs (AMD EPYC).", "r²SCAN single point, 3 runs (16 atoms, spin-polarised): from 61 s (216 k-points) to 1.7 min (6×6×6 k-mesh) on 16 vCPUs, summing to 3.9 min.", "Together these used 75 vCPU-minutes."]}}